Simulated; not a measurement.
{"formula": "Hf2Se3S3", "space_group": "Pm", "property": "refractive index and optical absorption", "method": {"name": "r²SCAN+rVV10 by independent particles, moved to HSE06's gap, without excitons, local fields, phonons or spin–orbit coupling", "program": "dft", "known_error": "In our tests on 54 crystals with direct gaps over 1.2 eV, it missed the refractive index measured below the gap by 3% on average, while Abbe numbers were about a quarter too high, and absorption near the edge was often only half the measured."}, "notes": ["Local fields would lower the index and the absorption most for light polarised perpendicular to its layers. In our tests on four layered semiconductors, that index less the one within the layers was 0.2 to 0.6 too high, so a large birefringence may be half the real one, and a small one many times too small or of the wrong sign.", "The onsets share the error of HSE06's gap. In our tests on 150 semiconductors to which it gave 1 to 4 eV, HSE06 missed the measured gap by 0.3 eV on average, and was up to about 1 eV too narrow in ionic ones.", "Coordinates of k are in the reciprocal axes of the conventional cell."], "caution": "Some of these results are doubtful; see the notes after them.", "structure": {"cell": {"a": 5.304, "b": 3.669, "c": 9.308, "beta": 97.9}, "sites": [["Hf", "1a", 0, 0, 0], ["Hf", "1b", 0.425, 0.5, 0.6785], ["Se", "1a", 0.1709, 0, 0.4957], ["Se", "1a", 0.4748, 0, 0.8953], ["Se", "1b", 0.9495, 0.5, 0.7838], ["S", "1a", 0.5958, 0, 0.5216], ["S", "1b", 0.238, 0.5, 0.1625], ["S", "1b", 0.8454, 0.5, 0.1655]], "relaxed_in": "r²SCAN+rVV10", "starting_structure": "a calculated one from the Materials Project"}, "values": {"refractive_index_at_long_wavelengths": 2.86, "electronic_permittivity": 8.21, "refractive_index_at_589_nm": 3.44, "refractive_index_at_589_nm_by_polarisation": {"perpendicular to the ab plane": 2.89, "along a": 3.54, "along b": 3.86}, "birefringence_at_long_wavelengths": 0.39, "birefringence_at_589_nm": 0.967, "abbe_number": null, "onset_of_direct_absorption_at_1_per_μm_eV": 1.97, "onset_above_band_gap_eV": 0.69, "onset_of_direct_absorption_at_10_per_μm_eV": 2.26, "direct_absorption_at_589_nm_per_μm": 7.8, "efficiency_of_an_ideal_solar_cell_0.5_μm_thick_by_direct_absorption_percent": 15.3}, "ground_state": {"method": "r²SCAN+rVV10", "program": "dft", "energy_above_hull_meV_per_atom": 63, "magnetic_order": "none"}, "notes_on_the_results": {"notes": ["Every transition is moved up by 0.40 eV, which makes the least direct gap 1.35 eV, as in HSE06. The band gap in HSE06 is 1.28 eV, and without phonons nothing is absorbed between the two.", "The transition across r²SCAN+rVV10's least direct gap, at the zone-boundary point k = (0, 0, 0.5), is forbidden or nearly so: its Kane energy 2|p|²/m is under 0.01 eV. The first transition at that point whose mean Kane energy is 1 eV or more lies 0.75 eV higher.", "Direct absorption that is under 1 per μm, but can still matter in a thick piece, begins at the least direct gap of 1.35 eV.", "Some polarisation reaches 1 per μm at 1.96 eV, and at 2.14 eV all of them do, a spread of 0.18 eV. The first polarisation lies along b and the last at 31° from c, 90° apart.", "Up to 8 eV, the mean ε₂, smoothed, has peaks of 3.5 at 2.5 eV, 14 at 5.1 eV and 11 at 6.6 eV.", "Light of 589 nm lies above the direct gap, so the index there is the real part of a complex one, which we haven't tested and which can change fast with the wavelength. The mean index doesn't rise from 656 nm to 486, where it is 3.24 and 3.14, so it has no Abbe number.", "Sunlight (AM1.5G) offers 36.2 mA/cm² above the band gap of 1.28 eV, of which a film 500 nm thick on a mirror, with no reflection at its front, absorbs 17.2 by direct transitions. With only the radiative loss of a perfect absorber with that gap, a film's efficiency would be 15.3%.", "Spin–orbit coupling, which is left out, narrows the least direct gap by 0.09 eV, and may move the onsets by as much.", "The remaining notes are on the crystal's structure and ground state.", "At its size, the gap in r²SCAN+rVV10 is typically 20 to 40% too narrow, by our tests, and can be under half the real one."]}, "run_times": {"this_property": ["HSE06 single point with band energies (8 atoms, 80 k-points, bands at 4 k-points): 24 s on 16 vCPUs (AMD EPYC).", "r²SCAN+rVV10 single point with independent-particle optics, 2 runs (8 atoms, 180 k-points): 53 s (1 k-point for the optics, 23 empty bands) and 17 min (45 empty bands) on 4 vCPUs (AMD EPYC).", "Together these used 76 vCPU-minutes."]}}